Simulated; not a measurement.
{"series": "on α-cristobalite SiO₂(101) with 4.9 single silanols per nm²: Ti(C₅H₅)L₃ binds at O–H and loses L as HL", "what_changes": "the ligand L", "about": "These values are gathered from the members' own records, and the series may have further members that aren't given here. A pair of members is compared in the methods that have both. The methods disagree on it if two put it in opposite orders, each by more than any stated margin, and it's otherwise too close to tell if one is within that margin. Signs are counted likewise. A percentage is null where the mean size is within the margin. Agreement between methods doesn't show that they're right.", "quantities": [{"quantity": "the adsorption energy, in eV", "methods_and_checks": ["Plane-wave PAW DFT on slabs in VASP 6.6.1, with no zero-point terms. A learned potential proposed the structures, r²SCAN+rVV10 converged them, and any other method is a single point on those. This sort of step missed our check against measurements. Against 4 measured apparent activation energies, of silanes with silica's OH and of water with Al–CH₃, with zero-point terms added, r²SCAN+rVV10 was off by 0.27 eV on average (31% of their mean size), and too low in 2. On the same structures the error was 0.26 eV (30%) in HSE06-D3(BJ), 0.28 eV (33%) in rev-vdW-DF2, 0.48 eV (56%) in RPBE. Of 5 differences over 0.3 eV between those cases, r²SCAN+rVV10 had the right sign in 3, and was off by 0.45 eV (55%) on average. One reference was measured in supercritical CO₂, and one is our slope through two measured rates. No barrier of a metal precursor, or on a nitride, was checked. As a rough test of energies, one molecule's ligand exchanges in r²SCAN+rVV10 released this share of a whole cycle's measured heat, which includes the film's condensation: 72% for Al₂O₃. These checks, and any counts of repeated searches, are from calculations in our DFT code, another code. On our DFT code's structures for 81 cases, VASP's barriers and energies differed from that code's by a mean 0.016 eV in r²SCAN+rVV10 (1.4% of their mean size), by 0.009 eV or less in HSE06-D3(BJ) and RPBE (under 1%), and by 0.031 eV in rev-vdW-DF2 (3%). In the 38 quickest of 64 cases that were repeated whole, r²SCAN+rVV10's values differed by a median 0.013 eV (1%). But three of those searches ended with another path or site, and had values up to fourfold, or 1.5 eV, apart. RPBE has no dispersion term, so can put a state that dispersion binds, as it does a large adsorbed molecule, far too high. The methods' agreement is therefore also counted without it. A value “on a cluster” is a hybrid's on the slab, corrected to the named method on a cluster that is cut from it, and so isn't independent of that hybrid's."], "members": [{"member": "NMe₂", "note": "Its own record lists a doubt. Its path starts with one bond already parted, for which no saddle was located. Its barrier is out of a deeper well, in which a bond has already changed.", "r²SCAN+rVV10": -1.1, "HSE06-D3(BJ)": -1.16, "rev-vdW-DF2": -0.97, "RPBE": 0.21, "ωB97M-V on a cluster": -1.17}, {"member": "OMe", "r²SCAN+rVV10": -1.36, "HSE06-D3(BJ)": -1.39, "rev-vdW-DF2": -1.22, "RPBE": -0.08, "ωB97M-V on a cluster": -1.38}], "agreement": {"margin": 0.03, "all methods but RPBE and ωB97M-V on a cluster": {"on_each_member's_sign": {"agree": 2, "disagree": 0}, "on_each_pair's_order": {"agree": 1, "disagree": 0}}, "all methods": {"on_each_member's_sign": {"agree": 1, "disagree": 1}, "on_each_pair's_order": {"agree": 1, "disagree": 0}}, "HSE06-D3(BJ) against r²SCAN+rVV10": {"on_each_member's_sign": {"agree": 2, "disagree": 0}, "on_each_pair's_order": {"agree": 1, "disagree": 0}, "mean_difference": -0.045, "mean_absolute_difference_as_percent_of_the_mean_size": 3.7, "mean_absolute_difference_in_changes_between_members_as_percent_of_their_mean_size": 11.5}, "rev-vdW-DF2 against r²SCAN+rVV10": {"on_each_member's_sign": {"agree": 2, "disagree": 0}, "on_each_pair's_order": {"agree": 1, "disagree": 0}, "mean_difference": 0.135, "mean_absolute_difference_as_percent_of_the_mean_size": 11.0, "mean_absolute_difference_in_changes_between_members_as_percent_of_their_mean_size": 3.8}, "RPBE against r²SCAN+rVV10": {"on_each_member's_sign": {"agree": 1, "disagree": 1}, "on_each_pair's_order": {"agree": 1, "disagree": 0}, "mean_difference": 1.29, "mean_absolute_difference_as_percent_of_the_mean_size": 105.3, "mean_absolute_difference_in_changes_between_members_as_percent_of_their_mean_size": 11.5}, "ωB97M-V on a cluster against r²SCAN+rVV10": {"on_each_member's_sign": {"agree": 2, "disagree": 0}, "on_each_pair's_order": {"agree": 1, "disagree": 0}, "mean_difference": -0.045, "mean_absolute_difference_as_percent_of_the_mean_size": 3.7, "mean_absolute_difference_in_changes_between_members_as_percent_of_their_mean_size": 19.2}}}, {"quantity": "the reaction energy, in eV", "methods_and_checks": ["Plane-wave PAW DFT on slabs in VASP 6.6.1, with no zero-point terms. A learned potential proposed the structures, r²SCAN+rVV10 converged them, and any other method is a single point on those. This sort of step missed our check against measurements. Against 4 measured apparent activation energies, of silanes with silica's OH and of water with Al–CH₃, with zero-point terms added, r²SCAN+rVV10 was off by 0.27 eV on average (31% of their mean size), and too low in 2. On the same structures the error was 0.26 eV (30%) in HSE06-D3(BJ), 0.28 eV (33%) in rev-vdW-DF2, 0.48 eV (56%) in RPBE. Of 5 differences over 0.3 eV between those cases, r²SCAN+rVV10 had the right sign in 3, and was off by 0.45 eV (55%) on average. One reference was measured in supercritical CO₂, and one is our slope through two measured rates. No barrier of a metal precursor, or on a nitride, was checked. As a rough test of energies, one molecule's ligand exchanges in r²SCAN+rVV10 released this share of a whole cycle's measured heat, which includes the film's condensation: 72% for Al₂O₃. These checks, and any counts of repeated searches, are from calculations in our DFT code, another code. On our DFT code's structures for 81 cases, VASP's barriers and energies differed from that code's by a mean 0.016 eV in r²SCAN+rVV10 (1.4% of their mean size), by 0.009 eV or less in HSE06-D3(BJ) and RPBE (under 1%), and by 0.031 eV in rev-vdW-DF2 (3%). In the 38 quickest of 64 cases that were repeated whole, r²SCAN+rVV10's values differed by a median 0.013 eV (1%). But three of those searches ended with another path or site, and had values up to fourfold, or 1.5 eV, apart. RPBE has no dispersion term, so can put a state that dispersion binds, as it does a large adsorbed molecule, far too high. The methods' agreement is therefore also counted without it. A value “on a cluster” is a hybrid's on the slab, corrected to the named method on a cluster that is cut from it, and so isn't independent of that hybrid's."], "members": [{"member": "NMe₂", "note": "Its own record lists a doubt. In RPBE another of its products lies lower. Its barrier is out of a deeper well, in which a bond has already changed.", "r²SCAN+rVV10": -1.64, "HSE06-D3(BJ)": -1.74, "rev-vdW-DF2": -1.5, "RPBE": -0.63}, {"member": "OMe", "r²SCAN+rVV10": -1.03, "HSE06-D3(BJ)": -1.23, "rev-vdW-DF2": -0.96, "RPBE": -0.33}], "agreement": {"margin": 0.03, "all methods but RPBE": {"on_each_member's_sign": {"agree": 2, "disagree": 0}, "on_each_pair's_order": {"agree": 1, "disagree": 0}}, "all methods": {"on_each_member's_sign": {"agree": 2, "disagree": 0}, "on_each_pair's_order": {"agree": 1, "disagree": 0}}, "HSE06-D3(BJ) against r²SCAN+rVV10": {"on_each_member's_sign": {"agree": 2, "disagree": 0}, "on_each_pair's_order": {"agree": 1, "disagree": 0}, "mean_difference": -0.15, "mean_absolute_difference_as_percent_of_the_mean_size": 11.2, "mean_absolute_difference_in_changes_between_members_as_percent_of_their_mean_size": 16.4}, "rev-vdW-DF2 against r²SCAN+rVV10": {"on_each_member's_sign": {"agree": 2, "disagree": 0}, "on_each_pair's_order": {"agree": 1, "disagree": 0}, "mean_difference": 0.105, "mean_absolute_difference_as_percent_of_the_mean_size": 7.9, "mean_absolute_difference_in_changes_between_members_as_percent_of_their_mean_size": 11.5}, "RPBE against r²SCAN+rVV10": {"on_each_member's_sign": {"agree": 2, "disagree": 0}, "on_each_pair's_order": {"agree": 1, "disagree": 0}, "mean_difference": 0.855, "mean_absolute_difference_as_percent_of_the_mean_size": 64.0, "mean_absolute_difference_in_changes_between_members_as_percent_of_their_mean_size": 50.8}}}]}